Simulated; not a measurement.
{"formula": "Rb4LiCd3F12", "space_group": "Im-3m", "property": "Bader charges", "method": {"name": "r²SCAN, with Bader's analysis of the density", "program": "our DFT code", "known_error": "In our tests on over 100 crystals, our DFT code's and VASP's mean charges of an element differed by 0.01 e in the median, and by about 0.3 e at most, in perchlorates, where our DFT code's match a calculation with all the electrons."}, "notes": ["A Bader charge is not an oxidation state: in a salt it's usually smaller, and in an alloy it also counts how the atoms share the space.", "Our own script averages the atoms' charges, and gives any maximum of the density on a bond between two like atoms of a non-metal or metalloid to those atoms.", "Electrons between the atoms, as in an electride, count as an atom's unless the density has a maximum there.", "The remaining notes are on the crystal's structure and ground state.", "Without a U, r²SCAN can turn an insulating oxide or halide with moments into a metal.", "r²SCAN can give a metal moments that are too large, or that the real one lacks, and can choose the wrong order."], "caution": "The crystal's structure or ground state is in some doubt; see the notes after the results.", "structure": {"cell": {"a": 8.657}, "sites": [["Rb", "8c", 0.25, 0.25, 0.25], ["Li", "2a", 0, 0, 0], ["Cd", "6b", 0, 0.5, 0.5], ["F", "12d", 0.25, 0, 0.5], ["F", "12e", 0.2496, 0, 0]], "relaxed_in": "r²SCAN", "starting_structure": "a calculated one from the Alexandria database"}, "values": {"mean_charges_e": {"Rb": 0.91, "Li": 0.93, "Cd": 1.54, "F": -0.77}, "mean_basin_volumes_Å3": {"Rb": 24.5, "Li": 3.5, "Cd": 13.0, "F": 15.3}}, "ground_state": {"method": "r²SCAN", "program": "our DFT code", "energy_above_hull_meV_per_atom": 14, "magnetic_order": "ferromagnetic"}, "notes_on_the_results": {"notes": ["The remaining notes are on the crystal's structure and ground state.", "The ground state's Fermi level lies about 0.2 eV below a gap of about 4.8 eV, with 1 hole between them for every 20 atoms. A functional without exact exchange, or a high symmetry, can spread out a carrier that the real crystal traps."]}, "run_times": {"this_property": ["Our DFT code, r²SCAN single point with Bader charges (20 atoms, 7×7×7 k-mesh, spin-polarised): 42 s on 16 vCPUs (Intel Xeon)."]}}